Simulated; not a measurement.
{"formula": "Rb3OCl", "space_group": "Pnma", "property": "relaxed structure and formation energy", "method": {"name": "r²SCAN+rVV10", "program": "dft"}, "notes": ["A learned potential took the relaxation's first steps, and DFT finished it. No distortion of lower symmetry was looked for, except any that an order of spins or orbitals brings, so the crystal may be unstable against one.", "The hull is built from a list of measured and predicted phases of these elements, in the same method. Most of those were relaxed by a learned potential and then loosely by DFT, which in a few left the potential's cell as it was.", "A label such as Rb1 counts that element's sites, in the structure's order.", "The formation energy is relative to bcc Rb, O₂ molecules and Cl₂ molecules.", "The relaxed crystal is itself among the listed phases, one from the Materials Project.", "The gap in r²SCAN+rVV10 is typically 20 to 30% too narrow, by our tests."], "values": {"formation_energy_eV_per_atom": -1.596, "energy_above_hull_meV_per_atom": 0, "cohesive_energy_eV_per_atom": 2.93, "band_gap_eV": 1.84, "gap_is_direct": false, "least_direct_gap_eV": 1.94, "density_g_per_cm3": 3.59, "volume_Å3_per_atom": 28.49, "magnetic_order": "none", "dimensions_of_bonding": 3, "is_polar": false, "nearest_neighbours_Å": {"Rb–O": 2.57, "Rb–Cl": 3.32}, "neighbours": {"Rb1": "3 O (1 at 2.78 and 2 at 2.79 Å), 1 Rb at 3.42 Å and 2 Cl at 3.51 and 3.67 Å [distorted RbO₃Cl₂ trigonal bipyramid]", "Rb2": "2 O at 2.73 Å (104° apart), 1 Rb at 3.42 Å and 3 Cl (2 at 3.47 and 1 at 3.53 Å)", "Rb3": "1 O at 2.57 Å and 4 Cl (2 at 3.32 and 2 at 3.33 Å) [RbOCl₄ square pyramid]", "O": "6 Rb at 2.57 to 2.79 Å", "Cl": "9 Rb at 3.32 to 3.67 Å"}, "lowest_mixture_of_other_formulas": [{"formula": "Rb6OCl4", "space_group": "R-3c", "share_of_atoms": 0.55, "formation_energy_eV_per_atom": -1.976, "structure_is_from": "the Materials Project"}, {"formula": "Rb2O", "space_group": "Fm-3m", "share_of_atoms": 0.45, "formation_energy_eV_per_atom": -1.123, "structure_is_from": "the Materials Project"}], "energy_above_that_mixture_meV_per_atom": -4}, "structure": {"cell": {"a": 8.578, "b": 4.293, "c": 15.475}, "sites": [["Rb", "4c", 0.0227, 0.25, 0.0972], ["Rb", "4c", 0.1668, 0.25, 0.5031], ["Rb", "4c", 0.3049, 0.25, 0.7887], ["O", "4c", 0.1747, 0.25, 0.9383], ["Cl", "4c", 0.408, 0.25, 0.1741]], "relaxed_in": "r²SCAN+rVV10", "before_relaxation": {"source": "a calculated one from the Materials Project", "space_group": "Pnma", "cell": {"a": 8.714, "b": 4.321, "c": 15.721}, "sites": [["Rb", "4c", 0.024, 0.25, 0.0956], ["Rb", "4c", 0.169, 0.25, 0.5019], ["Rb", "4c", 0.3005, 0.25, 0.79], ["O", "4c", 0.1723, 0.25, 0.9384], ["Cl", "4c", 0.4106, 0.25, 0.1739]]}}, "notes_on_the_results": {"notes": ["Learned potentials relaxed some other structures of this formula and put them higher, and DFT didn't calculate them, so one may still be lower. Of those with another symmetry than this one, the nearest are in space groups Pm-3m and P6_3/mmc, and are estimated to lie about 60 and 60 meV per atom higher.", "No moments survive from a start with parallel spins.", "The band gap is indirect, from the zone-boundary point k = (0, 0.5, 0.5) to Γ. The least direct gap lies at Γ. Here k is in the reciprocal axes of the conventional cell."], "on_the_method": {"known_error": "On compounds with a large volume per atom in our tests, it missed measured formation enthalpies by 0.06 eV per atom and volumes by 1.7% on average. Its competing phases and elements may have used any of our builds. Put on one zero, their energies agreed within 0.13 meV per atom in nine of ten, but about one magnetic run in fifty ended in another state."}}, "run_times": {"relaxation_and_ground_state": ["The learned potential PET-MAD, first guess at the structure, which DFT may not use (20 atoms): 11 s on 4 vCPUs (AMD EPYC).", "r²SCAN+rVV10 single point (20 atoms, 16 k-points, spin-polarised): 52 s on 4 vCPUs (Intel Xeon).", "r²SCAN+rVV10 single point (20 atoms, 72 k-points): 10 s on 16 vCPUs (Intel Xeon).", "r²SCAN+rVV10 relaxation (20 atoms, 16 k-points, 5 steps): 12 s on 16 vCPUs (Intel Xeon).", "r²SCAN+rVV10 single point with band energies (20 atoms, 16 k-points, bands at 42 k-points): 10 s on 16 vCPUs (Intel Xeon).", "r²SCAN+rVV10 single point with band energies (20 atoms, 16 k-points, bands at 8 k-points): 9 s on 4 vCPUs (AMD EPYC).", "Together these used 13 vCPU-minutes."]}}